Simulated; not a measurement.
{"title": "AsH₃(g) + CH₃* → AsH₂* + CH₄(g), at a surface In atom at the trench's edge on InAs(001)-β2(2×4)", "sort": "exchange with a surface group", "process": "epitaxy on InAs from the vapour, or its doping, pretreatment or contamination", "equation": "AsH₃(g) + CH₃* → AsH₂* + CH₄(g)", "surface": "InAs(001)-β2(2×4): two As dimers on top and one in a trench. It is clean but for the reacting site. The site is a threefold atom at the trench's edge and the dimer atom that it bears (In and As), of which the first bears CH₃ and the second H. The step takes place at the first of those two atoms. In the equation, * marks a group on the surface.", "molecules": ["arsine"], "series": [{"series": "exchange with a surface group, as the crystal changes (reaction: AsH₃(g) + CH₃* → AsH₂* + CH₄(g); face: (001)-β2(2×4); cover of the other sites: none; site: a threefold atom at the trench's edge and the dimer atom that it bears; other atom's group: H)", "what_changes": "the crystal", "here": "InAs, at a surface In atom at the trench's edge"}, {"series": "exchange with a surface group, as the reaction changes (crystal: InAs; face: (001)-β2(2×4); cover of the other sites: none; other atom's group: H; at a surface In atom at the trench's edge)", "what_changes": "the reaction", "here": "AsH₃(g) + CH₃* → AsH₂* + CH₄(g)"}], "method": {"slab": "The slab has 7 atomic layers, and was built at the bulk's r²SCAN+rVV10 lattice constants. Its lowest two layers are held, as is the underside's ending of H on three dangling bonds in four. The top's reconstruction and cover were chosen, and weren't tested against others. For this record DFT relaxed all but the 56 held atoms of the slab's 129 (In₄₄As₅₆CH₂₈), in a periodic cell of 17.20 by 17.20 Å at 90° (2.96 nm²) that is 25 Å high.", "dft": "Plane-wave PAW DFT in our DFT code, with a cutoff of 510 eV (around which the plane waves fade out), the single k-point (0.25, 0.25), Gaussian smearing of 0.02 eV and a dipole correction. Each gas is one molecule in a box, at the same cutoff. Structures were converged on r²SCAN+rVV10's own forces, to 0.03 eV/Å unless a doubt says otherwise, by our optimiser, in which a learned potential only chooses the next point. Each energy is then a single point with a search for lower electronic states, magnetic ones included. The values in HSE06-D3(BJ), rev-vdW-DF2 and RPBE are such single points on r²SCAN+rVV10's structures, and not those methods' own minima or saddles. RPBE has no dispersion term, so can put a state that dispersion binds, as it does a large adsorbed molecule, far too high.", "search": "Paths were searched with the potential PET-MAD (PET-MAD-S 1.6, learned from r²SCAN without spin), with D3(BJ) added. From 2 choices of reacting atoms it relaxed 112 poses with the bonds half made, tried to climb from 16 of them to saddles, and drove the bonds from 10 other starts, and found 19 paths, repeats included. A first search, which drew the gas to the group's own site, gave a higher path. This one drew it to the bare atoms beside that site. 2 of the lowest paths were then tried in DFT. The record gives one that runs downhill from the gas if there is one, and otherwise the lowest, preferring those without side reactions. Each saddle has a negative curvature in DFT, and was followed down on both sides. A lower path, or another reaction altogether, may exist. Any barrier between the gas and the path's start wasn't searched for in DFT.", "zero_point_terms": "They are harmonic, from the vibrations of 16 atoms at and around the reacting bonds, with all the others held. Each is for r²SCAN+rVV10's own states, and needn't suit a method whose value is between others.", "warnings": "The optimiser's points go through the program's interface for dynamics, which can warn of a trajectory's energy whenever the search jumps to an unrelated structure. A real change of electronic state at a given structure shows against its single point, and is then listed as a doubt."}, "known_errors": ["This sort of step hasn't been checked against measurements. Where 17 of our saddles' energies from the gas were set against experiments, mostly for small molecules on silicon and metals, r²SCAN+rVV10 was off by 0.38 eV on average (70% of their mean size), and too low in 16. On the same structures the error was 0.30 eV (55%) in rev-vdW-DF2, 0.28 eV (51%) in RPBE.", "In 94 random steps of this kind, a second search with two to four times the tries found a path more than 0.1 eV lower, or one with no barrier, in 6, where barriers averaged 1.0 eV. Six slower ones hadn't ended, and neither search can find a mechanism that wasn't among its routes.", "On our structures, mostly of non-metals, VASP's single points repeated 133 of r²SCAN+rVV10's barriers to 0.008 eV on average (1% of their mean size), and 159 reaction energies to 0.012 eV (1%). A finer k-mesh moved such values by under 0.01 eV on average (under 1%), and by 0.17 eV at most.", "Energies are electronic ones, extrapolated to no smearing, with no zero-point, thermal or entropy terms and no spin–orbit coupling. They hold for this slab and coverage, and the slab's size wasn't varied for this case."], "reacting_bonds": {"site_and_mechanism": "the molecule's H atom bonds to the surface group's C atom, and the rest of the molecule stays on the surface", "bonds_to_form": ["H131–C126"], "bonds_to_break": ["As130–H131", "In14–C126"], "pairs_that_the_search_drew_together": ["As130–In17"]}, "outcome": "One saddle was found on the path.", "values": [{"quantity": "barrier", "definition": "The energy of the saddle less that of the path's start.", "eV": {"r²SCAN+rVV10": 1.02, "HSE06-D3(BJ)": 1.08, "rev-vdW-DF2": 1.0, "RPBE": 1.11}, "agreement": "The slab's 3 methods with dispersion span 0.08 eV, or 8% of r²SCAN+rVV10's value.", "zero_point_term_to_add_eV": {"r²SCAN+rVV10": -0.07}}, {"quantity": "saddle's energy from the gas", "definition": "The energy of the saddle less that of the reactants apart. It's negative where the saddle lies below the gas's level.", "eV": {"r²SCAN+rVV10": 0.42, "HSE06-D3(BJ)": 0.31, "rev-vdW-DF2": 0.57, "RPBE": 1.14}, "agreement": "The slab's 3 methods with dispersion agree on the sign, and span 0.26 eV, or 62% of r²SCAN+rVV10's value. RPBE, without dispersion, has the same sign as r²SCAN+rVV10.", "zero_point_term_to_add_eV": {"r²SCAN+rVV10": -0.02}}, {"quantity": "reverse barrier", "definition": "The energy of the saddle less that of the path's end.", "eV": {"r²SCAN+rVV10": 1.39, "HSE06-D3(BJ)": 1.42, "rev-vdW-DF2": 1.48, "RPBE": 1.62}, "agreement": "The slab's 3 methods with dispersion span 0.09 eV, or 6% of r²SCAN+rVV10's value.", "zero_point_term_to_add_eV": {"r²SCAN+rVV10": -0.11}}, {"quantity": "largest rise", "definition": "Each method's own largest rise from one state to a later one, between the reactants and the products, among the states that it calculated. In r²SCAN+rVV10 it's from the path's start to the saddle.", "eV": {"r²SCAN+rVV10": 1.02, "HSE06-D3(BJ)": 1.08, "rev-vdW-DF2": 1.0, "RPBE": 1.14}, "agreement": "The slab's 3 methods with dispersion span 0.08 eV, or 8% of r²SCAN+rVV10's value.", "zero_point_term_to_add_eV": {"r²SCAN+rVV10": -0.07}}, {"quantity": "adsorption energy", "definition": "The energy of the path's start less that of the reactants apart. It's negative where the gas binds, before it reacts. Only places near the reacting sites were searched.", "eV": {"r²SCAN+rVV10": -0.6, "HSE06-D3(BJ)": -0.77, "rev-vdW-DF2": -0.44, "RPBE": 0.03}, "agreement": "The slab's 3 methods with dispersion agree on the sign, and span 0.33 eV, or 55% of r²SCAN+rVV10's value.", "zero_point_term_to_add_eV": {"r²SCAN+rVV10": 0.05}}, {"quantity": "reaction energy", "definition": "The energy of the products apart less that of the reactants apart. It's negative where the step releases energy. The surface after was relaxed from this path's end, and may not be in its lowest form.", "eV": {"r²SCAN+rVV10": -0.74, "HSE06-D3(BJ)": -0.83, "rev-vdW-DF2": -0.74, "RPBE": -0.62}, "agreement": "The slab's 3 methods with dispersion agree on the sign, and span 0.09 eV, or 12% of r²SCAN+rVV10's value. RPBE, without dispersion, has the same sign as r²SCAN+rVV10.", "zero_point_term_to_add_eV": {"r²SCAN+rVV10": 0.08}}, {"quantity": "reaction energy to the lowest product found", "definition": "The same equation's energy, to the lowest product of a separate search over sites and conformers, which a learned potential proposed and DFT relaxed. This case's series take this value. In it In11 is bonded to As2, As23 and As27; In14 is bonded to As130, As31, As27 and As4; As130 is bonded to H132, H133 and In14.", "eV": {"r²SCAN+rVV10": -1.17, "HSE06-D3(BJ)": -1.28, "rev-vdW-DF2": -1.15, "RPBE": -1.03}, "agreement": "The slab's 3 methods with dispersion agree on the sign, and span 0.13 eV, or 11% of r²SCAN+rVV10's value. RPBE, without dispersion, has the same sign as r²SCAN+rVV10."}, {"quantity": "reaction energy before anything leaves", "definition": "The energy of the path's end less that of the reactants apart.", "eV": {"r²SCAN+rVV10": -0.97, "HSE06-D3(BJ)": -1.11, "rev-vdW-DF2": -0.92, "RPBE": -0.47}, "agreement": "The slab's 3 methods with dispersion agree on the sign, and span 0.19 eV, or 20% of r²SCAN+rVV10's value. RPBE, without dispersion, has the same sign as r²SCAN+rVV10.", "zero_point_term_to_add_eV": {"r²SCAN+rVV10": 0.1}}, {"quantity": "desorption energy of what leaves", "definition": "The energy of the products apart less that of the path's end. It includes the surface's relaxation afterwards, and no barrier to it was searched for.", "eV": {"r²SCAN+rVV10": 0.23, "HSE06-D3(BJ)": 0.29, "rev-vdW-DF2": 0.18, "RPBE": -0.14}, "agreement": "The slab's 3 methods with dispersion agree on the sign, and span 0.11 eV, or 48% of r²SCAN+rVV10's value. RPBE, without dispersion, has the opposite sign to r²SCAN+rVV10.", "zero_point_term_to_add_eV": {"r²SCAN+rVV10": -0.02}}], "rate_constants": {"about": "log₁₀ of rates in s⁻¹ over one saddle at one site, by harmonic transition-state theory. Each takes its method's energies, and r²SCAN+rVV10's quantum vibrations of the atoms that the zero-point terms cover, with those under 50 cm⁻¹ raised to that. The spread is that of the methods with dispersion. It isn't the whole error, since tunnelling, other paths, anharmonic motion and the other atoms' entropy are left out. None is given where a barrier is too low for the theory, or from a molecule that the method binds by under 3kT. They haven't been checked against measurements, and aren't rates of growth or etching.", "tables": [{"of": "From the gas over the saddle. It's for a free site and an ideal gas at 1 Torr, and holds while adsorbed molecules mostly desorb again. None is given where they would mostly fill the site.", "rates": [{"celsius": 400, "log10_per_second": {"r²SCAN+rVV10": -1.5, "HSE06-D3(BJ)": -0.7, "rev-vdW-DF2": -2.6, "RPBE": -7.0}, "spread_in_decades": 1.9}, {"celsius": 550, "log10_per_second": {"r²SCAN+rVV10": -0.9, "HSE06-D3(BJ)": -0.2, "rev-vdW-DF2": -1.8, "RPBE": -5.3}, "spread_in_decades": 1.6}, {"celsius": 700, "log10_per_second": {"r²SCAN+rVV10": -0.4, "HSE06-D3(BJ)": 0.2, "rev-vdW-DF2": -1.1, "RPBE": -4.1}, "spread_in_decades": 1.3}]}, {"of": "From the path's start over the saddle. The molecule can desorb instead, so this doesn't rank gases by how readily they react.", "rates": [{"celsius": 400, "log10_per_second": {"r²SCAN+rVV10": 4.7, "HSE06-D3(BJ)": 4.3, "rev-vdW-DF2": 4.9, "RPBE": null}, "spread_in_decades": 0.6}, {"celsius": 550, "log10_per_second": {"r²SCAN+rVV10": 6.0, "HSE06-D3(BJ)": 5.7, "rev-vdW-DF2": 6.1, "RPBE": null}, "spread_in_decades": 0.4}, {"celsius": 700, "log10_per_second": {"r²SCAN+rVV10": 7.0, "HSE06-D3(BJ)": 6.6, "rev-vdW-DF2": 7.0, "RPBE": null}, "spread_in_decades": 0.4}]}, {"of": "Backwards from the path's end over the saddle. The molecule can desorb instead, so this doesn't rank gases by how readily they react.", "rates": [{"celsius": 400, "log10_per_second": {"r²SCAN+rVV10": 0.7, "HSE06-D3(BJ)": 0.5, "rev-vdW-DF2": null, "RPBE": null}}, {"celsius": 550, "log10_per_second": {"r²SCAN+rVV10": null, "HSE06-D3(BJ)": 2.3, "rev-vdW-DF2": null, "RPBE": null}}, {"celsius": 700, "log10_per_second": {"r²SCAN+rVV10": null, "HSE06-D3(BJ)": 3.5, "rev-vdW-DF2": null, "RPBE": null}}]}]}, "states": {"about": "All of these are r²SCAN+rVV10's, unless a key names another method. An atom's number is its place in the cell, and a bonded neighbour is any atom within about 1.3 times the sum of the covalent radii, which at a saddle can be a mere contact. Energies count from the surface before the step, with any arriving gas far away. An imaginary wavenumber is from DFT's curvature along a direction that the optimiser's model gave, so its size is a lower limit. Stiff vibrations are the harmonic ones above 1300 cm⁻¹, of the atoms around the reacting bonds alone. Bader's charges are left out where their basins were doubtful, and on a slab with covalent bonds between like atoms, where their signs can mislead. Löwdin's are on another scale, and are too positive by the electrons that their orbitals miss, as their mean shows. A slab's gap and edges are those of the whole thin slab at its k-points, surface states and underside included, so they aren't the material's own. Those points omit Γ, so they can overstate even the slab's gap, and serve only to compare states. Where a molecule has no bound empty level, its LUMO is a state of its box. The dipole is the whole cell's, and is positive where its positive end is on top.", "in_order": [{"state": "the surface before the step", "is": "a minimum", "lengths_Å": {"In14–C126": 2.17}, "stiff_vibrations_per_cm": [1442, 1443, 2183, 3039, 3128, 3138], "bonded_neighbours_Å": {"In14": "C126 2.17, As31 2.65, As27 2.70, As4 2.72", "In17": "As31 2.60, As6 2.60, As35 2.63", "C126": "H129 1.09, H128 1.09, H127 1.09, In14 2.17"}, "loewdin_charges_e": {"In14": 0.48, "In17": 0.38, "C126": -0.75, "mean of all atoms": 0.03}, "gap_eV": {"r²SCAN+rVV10": 1.13, "HSE06-D3(BJ)": 1.5}, "band_edges_from_the_vacuum_eV": {"r²SCAN+rVV10": {"highest_filled": -5.13, "lowest_empty": -4.0}, "HSE06-D3(BJ)": {"highest_filled": -5.33, "lowest_empty": -3.83}}, "dipole_e_Å": -0.42}, {"state": "the arriving gas", "is": "a molecule of AsH₃", "lengths_Å": {"As130–H131": 1.52}, "stiff_vibrations_per_cm": [2189, 2204, 2204], "bonded_neighbours_Å": {"As130": "H133 1.52, H132 1.52, H131 1.52", "H131": "As130 1.52"}, "loewdin_charges_e": {"As130": 0.09, "H131": 0.03, "mean of all atoms": 0.04}, "homo_lumo_gap_eV": {"r²SCAN+rVV10": 6.79, "HSE06-D3(BJ)": 6.85}}, {"state": "the path's start", "is": "a minimum", "energy_eV": -0.6, "lengths_Å": {"H131–C126": 2.99, "As130–H131": 1.5, "In14–C126": 2.17, "As130–In17": 2.89}, "bonded_neighbours_Å": {"In14": "C126 2.17, As31 2.64, As27 2.70, As4 2.72", "In17": "As31 2.61, As6 2.63, As35 2.66, As130 2.89", "C126": "H129 1.09, H128 1.09, H127 1.09, In14 2.17", "As130": "H131 1.50, H133 1.50, H132 1.51, In17 2.89", "H131": "As130 1.50"}, "loewdin_charges_e": {"In14": 0.46, "In17": 0.27, "C126": -0.76, "As130": 0.27, "H131": 0.05, "mean of all atoms": 0.03}, "gap_eV": {"r²SCAN+rVV10": 1.14, "HSE06-D3(BJ)": 1.51}, "dipole_e_Å": -0.2}, {"state": "the saddle", "is": "a saddle", "energy_eV": 0.42, "lengths_Å": {"H131–C126": 1.45, "As130–H131": 1.81, "In14–C126": 2.38, "As130–In17": 2.68}, "angles_deg": {"As130–H131–C126": 164, "In14–C126–H131": 73}, "imaginary_wavenumber_per_cm": 1168, "bonded_neighbours_Å": {"In14": "C126 2.38, As31 2.61, As27 2.68, As4 2.70", "In17": "As6 2.65, As31 2.65, As35 2.66, As130 2.68", "C126": "H128 1.09, H127 1.09, H129 1.10, In14 2.38", "As130": "H133 1.50, H132 1.51, H131 1.81, In17 2.68", "H131": "As130 1.81"}, "loewdin_charges_e": {"In14": 0.45, "In17": 0.27, "C126": -0.75, "As130": 0.05, "H131": 0.15, "mean of all atoms": 0.03}, "gap_eV": {"r²SCAN+rVV10": 1.13, "HSE06-D3(BJ)": 1.5}, "dipole_e_Å": -0.28}, {"state": "the path's end", "is": "a minimum", "energy_eV": -0.97, "lengths_Å": {"H131–C126": 1.09, "As130–H131": 3.19, "In14–C126": 3.34, "As130–In17": 2.63}, "bonded_neighbours_Å": {"In14": "As31 2.57, As27 2.61, As4 2.66", "In17": "As130 2.63, As6 2.68, As31 2.68, As35 2.73", "C126": "H128 1.09, H127 1.09, H129 1.09, H131 1.09", "As130": "H133 1.52, H132 1.52, In17 2.63", "H131": "C126 1.09"}, "loewdin_charges_e": {"In14": 0.4, "In17": 0.27, "C126": -0.62, "As130": -0.1, "H131": 0.18, "mean of all atoms": 0.03}, "gap_eV": {"r²SCAN+rVV10": 1.11, "HSE06-D3(BJ)": 1.48}, "dipole_e_Å": -0.52}, {"state": "the surface after the step", "is": "a minimum", "lengths_Å": {"As130–In17": 2.63}, "stiff_vibrations_per_cm": [2149, 2162, 2192], "bonded_neighbours_Å": {"In14": "As31 2.57, As27 2.61, As4 2.66", "In17": "As130 2.63, As6 2.68, As31 2.68, As35 2.73", "As130": "H133 1.52, H132 1.52, In17 2.63"}, "loewdin_charges_e": {"In14": 0.4, "In17": 0.28, "As130": -0.09, "mean of all atoms": 0.03}, "gap_eV": {"r²SCAN+rVV10": 1.1, "HSE06-D3(BJ)": 1.47}, "band_edges_from_the_vacuum_eV": {"r²SCAN+rVV10": {"highest_filled": -5.22, "lowest_empty": -4.12}, "HSE06-D3(BJ)": {"highest_filled": -5.42, "lowest_empty": -3.95}}, "dipole_e_Å": -0.58}, {"state": "the leaving gas", "is": "a molecule of CH₄", "lengths_Å": {"H131–C126": 1.09}, "bonded_neighbours_Å": {"C126": "H131 1.09, H129 1.09, H128 1.09, H127 1.09", "H131": "C126 1.09"}, "loewdin_charges_e": {"C126": -0.65, "H131": 0.21, "mean of all atoms": 0.04}, "homo_lumo_gap_eV": {"r²SCAN+rVV10": 9.74, "HSE06-D3(BJ)": 10.18}}]}, "structures": {"about": "Positions in Å of the reacting groups and the atoms that hold them, with the vacuum along +z. The slab is periodic in its plane, so two bonded atoms may be printed a cell apart. The minima and saddles are r²SCAN+rVV10's.", "the path's start": "As4 8.68 7.45 15.77; As6 8.65 9.89 16.22; In14 10.99 6.60 14.62; In17 10.42 10.57 14.40; As27 10.87 4.30 13.21; As31 10.94 8.55 12.84; As35 10.88 12.90 13.21; C126 12.73 6.51 15.92; H127 13.56 7.05 15.45; H128 12.51 6.96 16.89; H129 13.02 5.47 16.06; As130 12.74 10.60 16.12; H131 13.46 9.35 16.55; H132 12.44 11.12 17.51; H133 13.95 11.44 15.82", "the saddle": "As4 8.68 7.50 15.80; As6 8.61 9.93 16.23; In14 10.86 6.66 14.45; In17 10.53 10.63 14.56; As27 10.88 4.30 13.20; As31 10.91 8.68 12.80; As35 10.89 12.91 13.23; C126 12.84 6.43 15.77; H127 13.82 6.70 15.38; H128 12.86 6.41 16.86; H129 12.69 5.38 15.46; As130 12.49 9.63 16.09; H131 12.48 7.84 15.80; H132 12.19 9.88 17.54; H133 13.88 10.19 16.04", "the path's end": "As4 8.59 7.48 15.80; As6 8.62 9.88 16.26; In14 10.49 6.60 14.15; In17 10.75 10.58 14.79; As27 10.90 4.22 13.17; As31 10.94 8.76 12.83; As35 10.86 12.84 13.27; C126 13.51 6.53 15.58; H127 14.45 6.75 15.08; H128 13.67 6.38 16.64; H129 13.09 5.61 15.15; As130 12.84 10.43 16.39; H131 12.85 7.39 15.44; H132 12.14 11.41 17.33; H133 13.56 11.56 15.67"}, "run_times": ["relaxations with the learned potential PET-MAD and D3(BJ) (129 atoms): 36 s on 8 vCPUs (AMD EPYC).", "search for the step's paths with the learned potential PET-MAD and D3(BJ), 2 runs (133 atoms): 1,557 to 2,155 s each on 16 vCPUs (Intel Xeon).", "r²SCAN+rVV10 relaxation in our DFT code, with the learned potential PET-MAD choosing the steps, 13 runs (128 to 133 atoms): 119 to 561 s each on 16 vCPUs (AMD EPYC, Intel Xeon).", "r²SCAN+rVV10 single point in our DFT code, with a search for lower electronic states, 13 runs (128 to 133 atoms): 244 to 646 s each on 16 vCPUs (AMD EPYC, AMD EPYC 9755, Intel Xeon, Intel Xeon 6975P-C).", "r²SCAN+rVV10 relaxation of a molecule in our DFT code, with the learned potential PET-MAD choosing the steps, 3 runs (4 to 5 atoms): 14 to 33 s each on 8 vCPUs (AMD EPYC, Intel Xeon).", "r²SCAN+rVV10 single point of a molecule in our DFT code, with a search for lower electronic states, 3 runs (4 to 5 atoms): 15 to 30 s each on 8 vCPUs (AMD EPYC, AMD EPYC 9755).", "r²SCAN+rVV10 search for saddles and their ends in our DFT code, with the learned potential PET-MAD choosing the steps, 2 runs (133 atoms): 1,802 to 4,986 s each on 16 vCPUs (AMD EPYC, Intel Xeon).", "a run of our DFT code that needed more memory, 6 runs (133 atoms): 170 to 816 s each on 16 vCPUs (AMD EPYC, Intel Xeon, Intel Xeon Platinum 8124M, Intel Xeon Platinum 8488C).", "r²SCAN+rVV10 single point in our DFT code, with a search for lower electronic states, 6 runs (133 atoms): 156 to 600 s each on 32 vCPUs (AMD EPYC, Intel Xeon).", "rev-vdW-DF2 single point of a molecule in our DFT code, with a search for lower electronic states, 3 runs (4 to 5 atoms): 11 to 35 s each on 8 vCPUs (AMD EPYC, AMD EPYC 9755, Intel Xeon).", "RPBE single point of a molecule in our DFT code, with a search for lower electronic states, 3 runs (4 to 5 atoms): 7 to 23 s each on 8 vCPUs (AMD EPYC, Intel Xeon).", "HSE06-D3(BJ) single point of a molecule in our DFT code, with a search for lower electronic states, 3 runs (4 to 5 atoms): 12 to 97 s each on 8 vCPUs (AMD EPYC, Intel Xeon).", "rev-vdW-DF2 single point in our DFT code, with a search for lower electronic states, 2 runs (128 to 129 atoms): 206 to 750 s each on 16 vCPUs (AMD EPYC, Intel Xeon).", "RPBE single point in our DFT code, with a search for lower electronic states, 2 runs (128 to 129 atoms): 188 to 352 s each on 16 vCPUs (AMD EPYC, Intel Xeon).", "HSE06-D3(BJ) single point in our DFT code, with a search for lower electronic states, 2 runs (128 to 129 atoms): 45 s each on one H100.", "rev-vdW-DF2 single points on 4 structures in our DFT code, with a search for lower electronic states, 2 runs (133 atoms): 693 to 2,193 s each on 16 vCPUs (AMD EPYC, Intel Xeon).", "RPBE single points on 4 structures in our DFT code, with a search for lower electronic states, 2 runs (133 atoms): 642 to 924 s each on 16 vCPUs (AMD EPYC, Intel Xeon 6975P-C).", "HSE06-D3(BJ) single points on 4 structures in our DFT code, with a search for lower electronic states, 2 runs (133 atoms): 167 to 197 s each on one H100.", "r²SCAN+rVV10 force constants by finite differences in our DFT code, 10 runs (128 to 133 atoms): 1,633 to 4,491 s each on 16 vCPUs (AMD EPYC, Intel Xeon, Intel Xeon 6975P-C).", "r²SCAN+rVV10 force constants by finite differences in our DFT code, 3 runs (4 to 5 atoms): 38 to 155 s each on 8 vCPUs (AMD EPYC, AMD EPYC 9755, Intel Xeon).", "search for the lowest product with the learned potential PET-MAD and D3(BJ) (133 atoms): 268 s on 16 vCPUs (Intel Xeon)."]}